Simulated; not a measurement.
{"material": "amorphous Ta₀.₉Hf₀.₁O₂.₄₅ on monolayer MoS₂", "family": "amorphous insulators on monolayer channels", "design": {"channel": "MoS2", "host": "Ta", "guest": "Hf", "share": 0.1, "nitrogen": 0}, "what": "one cell of amorphous Ta₀.₉Hf₀.₁O₂.₄₅", "formula": "Hf3Ta26O71", "method": "Quenched from the melt with the learned potential PET-MAD, which also gave the vibrations, and relaxed with its cell in r²SCAN (our DFT code). The gap with vibrations is from one snapshot, so its difference from the gap at rest is noisy. A gap is at Γ. It passes over one filled level for every 20 anions, and up to as many empty ones that are spread over fewer than ten atoms. The optical permittivity is from r²SCAN in VASP.", "check_against_measurements": {"summary": "This method failed its check, against 20 barriers for holes by photoemission on MoS₂ and WS₂ of one or more layers. A change of insulator was 1.31 eV off (root mean square), where 0.5 was allowed and predicting no change gives 1.28. The values were 1.0 eV off, and the worst, one each of TiO₂ and ZnO, 2.5 eV. Three changes of channel on silica were 0.95 eV off, against 0.57. Six conduction edges by internal photoemission were from 0.4 eV too low to 1.4 eV too high. These figures are from before hydrogen was tethered to the anions in the melt. The channel's gap, which the barrier for electrons subtracts, is unchecked, as are the density, the permittivity and the bonds.", "properties": {}}, "caveats": ["By our own rule, a cell is partly crystallised if its cations' strongest Bragg peak is over half a perfect crystal's. Glassy ones have 0.15 to 0.4 of it, and some lie between.", "The hybrid's gaps of these glasses can miss those of real films by about 2 eV either way. Silica's is 9.9 eV against a measured 8.9 (Afanas'ev and Stesmans, 2000)."], "quench_ps": 13.8, "partly_crystallised": false, "density_g_cm3": 6.762, "optical_permittivity_zz": 3.767, "gap_ev": {"r2scan": 3.937, "hse06": 5.024, "dielectric_dependent_pbe0": 5.936, "dielectric_dependent_pbe0_with_vibrations": 5.809}, "cations": {"Hf": {"anions_around": 6.0, "median_bond_angstrom": 2.095}, "Ta": {"anions_around": 5.731, "median_bond_angstrom": 1.957}}, "largest_force_left_ev_angstrom": 0.05, "structure_from_learned_potential": {"lattice_angstrom": [[11.665, 0.0, 0.0], [0.0, 11.665, 0.0], [0.0, 0.0, 11.665]], "sites_fractional": [["O", 0.0096, 0.3972, 0.6557], ["Ta", 0.2553, 0.1693, 0.3659], ["Ta", 0.285, 0.9739, 0.6414], ["Ta", 0.932, 0.5753, 0.1004], ["O", 0.9091, 0.9833, 0.1286], ["O", 0.4448, 0.228, 0.9341], ["O", 0.0335, 0.4048, 0.8646], ["Ta", 0.4911, 0.1923, 0.5255], ["Ta", 0.3502, 0.2168, 0.0707], ["O", 0.7915, 0.7179, 0.5194], ["O", 0.1103, 0.0694, 0.3926], ["O", 0.5476, 0.0766, 0.6368], ["Ta", 0.8208, 0.1922, 0.8359], ["Ta", 0.839, 0.1504, 0.1044], ["O", 0.691, 0.2254, 0.1027], ["O", 0.9071, 0.9525, 0.4836], ["O", 0.7271, 0.5378, 0.8141], ["O", 0.8238, 0.3292, 0.7499], ["Ta", 0.7444, 0.6571, 0.931], ["O", 0.7944, 0.0663, 0.9608], ["Ta", 0.6168, 0.1805, 0.2452], ["Hf", 0.0571, 0.8847, 0.0728], ["O", 0.8179, 0.1997, 0.2726], ["O", 0.0412, 0.4503, 0.0787], ["O", 0.401, 0.3779, 0.1112], ["O", 0.2459, 0.218, 0.2184], ["O", 0.9015, 0.5688, 0.9283], ["O", 0.3289, 0.1054, 0.5637], ["O", 0.7831, 0.7546, 0.8003], ["Ta", 0.4332, 0.714, 0.9968], ["O", 0.3873, 0.0336, 0.8019], ["O", 0.2307, 0.5317, 0.2464], ["Ta", 0.5314, 0.7584, 0.301], ["O", 0.6607, 0.182, 0.816], ["O", 0.2007, 0.9352, 0.7861], ["O", 0.7682, 0.8313, 0.0028], ["O", 0.4139, 0.8851, 0.6209], ["Ta", 0.2371, 0.8822, 0.3524], ["O", 0.8215, 0.8317, 0.2985], ["O", 0.8382, 0.4385, 0.1644], ["O", 0.0938, 0.0538, 0.6558], ["O", 0.6408, 0.3361, 0.2991], ["Ta", 0.052, 0.3095, 0.9947], ["O", 0.5839, 0.6698, 0.9489], ["O", 0.4734, 0.1731, 0.1836], ["O", 0.1127, 0.5036, 0.4748], ["Ta", 0.3014, 0.9262, 0.9422], ["O", 0.0136, 0.1781, 0.8633], ["O", 0.5939, 0.7477, 0.6723], ["Hf", 0.7203, 0.6312, 0.658], ["O", 0.3732, 0.7941, 0.3352], ["O", 0.2061, 0.9041, 0.5171], ["O", 0.617, 0.8221, 0.1797], ["O", 0.8767, 0.05, 0.7563], ["O", 0.9445, 0.2081, 0.5255], ["O", 0.9891, 0.7284, 0.0883], ["O", 0.1699, 0.2665, 0.479], ["O", 0.775, 0.6293, 0.0902], ["O", 0.977, 0.5924, 0.2661], ["Ta", 0.7651, 0.8891, 0.1604], ["O", 0.6204, 0.9423, 0.8201], ["O", 0.5691, 0.3307, 0.5143], ["O", 0.6107, 0.5364, 0.5713], ["O", 0.448, 0.2601, 0.6885], ["O", 0.5848, 0.1283, 0.4036], ["Ta", 0.0416, 0.3541, 0.5099], ["Ta", 0.7693, 0.8565, 0.4585], ["Ta", 0.0545, 0.0241, 0.8266], ["O", 0.3381, 0.5907, 0.0322], ["O", 0.7153, 0.9286, 0.5986], ["Ta", 0.1146, 0.5883, 0.3416], ["O", 0.9633, 0.3708, 0.3671], ["O", 0.479, 0.6518, 0.1734], ["Ta", 0.3816, 0.5143, 0.1855], ["O", 0.1454, 0.8971, 0.2225], ["Ta", 0.4969, 0.1599, 0.7963], ["O", 0.4558, 0.4778, 0.3268], ["O", 0.4037, 0.8553, 0.0665], ["Ta", 0.9061, 0.4669, 0.7807], ["O", 0.7023, 0.0328, 0.193], ["O", 0.2077, 0.274, 0.0003], ["Ta", 0.5728, 0.9048, 0.6727], ["O", 0.9922, 0.2074, 0.115], ["O", 0.5978, 0.6347, 0.3679], ["O", 0.3877, 0.2473, 0.409], ["O", 0.8577, 0.2742, 0.973], ["O", 0.334, 0.0605, 0.0348], ["O", 0.9693, 0.9018, 0.8928], ["Ta", 0.0118, 0.067, 0.5163], ["O", 0.134, 0.0212, 0.9691], ["O", 0.3811, 0.7929, 0.8653], ["O", 0.3219, 0.0209, 0.3409], ["Ta", 0.5962, 0.4694, 0.4267], ["Ta", 0.8173, 0.3647, 0.2977], ["Hf", 0.7926, 0.9214, 0.8533], ["O", 0.152, 0.7328, 0.3838], ["O", 0.1957, 0.8199, 0.9974], ["O", 0.6132, 0.8614, 0.4053], ["O", 0.8893, 0.5782, 0.6702], ["O", 0.7591, 0.4705, 0.4089]]}, "structure_after_r2scan": {"lattice_angstrom": [[11.803, 0.307, 0.085], [0.307, 11.724, -0.368], [0.085, -0.368, 11.335]], "sites_fractional": [["O", 0.0263, 0.4026, 0.6624], ["Ta", 0.2552, 0.1534, 0.3729], ["Ta", 0.2988, 0.9825, 0.6457], ["Ta", 0.9165, 0.5843, 0.1197], ["O", 0.8996, 0.976, 0.1247], ["O", 0.4499, 0.2031, 0.9361], ["O", 0.0229, 0.4014, 0.8742], ["Ta", 0.4924, 0.1935, 0.5221], ["Ta", 0.3416, 0.2045, 0.072], ["O", 0.8017, 0.7161, 0.5101], ["O", 0.1134, 0.0653, 0.4208], ["O", 0.5695, 0.0697, 0.6051], ["Ta", 0.837, 0.2026, 0.8238], ["Ta", 0.8402, 0.1419, 0.0941], ["O", 0.6893, 0.2139, 0.0842], ["O", 0.9079, 0.9566, 0.4861], ["O", 0.7335, 0.5496, 0.804], ["O", 0.8322, 0.3376, 0.7404], ["Ta", 0.7496, 0.6785, 0.9272], ["O", 0.8239, 0.0663, 0.932], ["Ta", 0.6144, 0.1869, 0.2328], ["Hf", 0.0515, 0.877, 0.1008], ["O", 0.8089, 0.2098, 0.2632], ["O", 0.0195, 0.4504, 0.097], ["O", 0.3878, 0.3672, 0.1203], ["O", 0.2435, 0.1937, 0.2198], ["O", 0.8909, 0.5748, 0.9386], ["O", 0.3338, 0.1079, 0.5613], ["O", 0.7896, 0.7529, 0.7841], ["Ta", 0.4393, 0.7042, 0.0072], ["O", 0.4244, 0.0154, 0.7628], ["O", 0.2262, 0.5414, 0.2323], ["Ta", 0.5376, 0.7551, 0.3127], ["O", 0.6795, 0.1941, 0.8075], ["O", 0.2227, 0.9464, 0.7999], ["O", 0.7616, 0.8505, 0.9765], ["O", 0.4182, 0.8791, 0.59], ["Ta", 0.2429, 0.8686, 0.3681], ["O", 0.8144, 0.8413, 0.298], ["O", 0.8092, 0.473, 0.1815], ["O", 0.1172, 0.0558, 0.6629], ["O", 0.63, 0.3474, 0.2889], ["Ta", 0.0442, 0.308, 0.0007], ["O", 0.5908, 0.6793, 0.9508], ["O", 0.4723, 0.1663, 0.1742], ["O", 0.112, 0.5022, 0.4702], ["Ta", 0.2825, 0.8992, 0.9615], ["O", 0.02, 0.1759, 0.8671], ["O", 0.5993, 0.7618, 0.6832], ["Hf", 0.7234, 0.6344, 0.6465], ["O", 0.3795, 0.7754, 0.3521], ["O", 0.2136, 0.8954, 0.5303], ["O", 0.6067, 0.8322, 0.1909], ["O", 0.9003, 0.0718, 0.7158], ["O", 0.9498, 0.2187, 0.5277], ["O", 0.9865, 0.7263, 0.1016], ["O", 0.1708, 0.273, 0.4731], ["O", 0.7737, 0.683, 0.1007], ["O", 0.9659, 0.6066, 0.2839], ["Ta", 0.7549, 0.8801, 0.151], ["O", 0.6207, 0.9802, 0.8155], ["O", 0.5465, 0.341, 0.5156], ["O", 0.5883, 0.5559, 0.5778], ["O", 0.4649, 0.2446, 0.6954], ["O", 0.5968, 0.1402, 0.3928], ["Ta", 0.04, 0.3596, 0.5063], ["Ta", 0.7759, 0.8591, 0.4666], ["Ta", 0.0618, 0.0182, 0.8252], ["O", 0.3567, 0.5751, 0.0211], ["O", 0.7365, 0.9197, 0.63], ["Ta", 0.1103, 0.5906, 0.3432], ["O", 0.9514, 0.3769, 0.365], ["O", 0.4821, 0.6484, 0.1747], ["Ta", 0.3792, 0.514, 0.1834], ["O", 0.1415, 0.8891, 0.2413], ["Ta", 0.5264, 0.1452, 0.7992], ["O", 0.4427, 0.4929, 0.3357], ["O", 0.3818, 0.8413, 0.0889], ["Ta", 0.9054, 0.4733, 0.7782], ["O", 0.6976, 0.0316, 0.1801], ["O", 0.2019, 0.2723, 0.006], ["Ta", 0.5612, 0.9136, 0.6643], ["O", 0.9869, 0.2016, 0.1143], ["O", 0.6109, 0.6279, 0.36], ["O", 0.3864, 0.2326, 0.4024], ["O", 0.8578, 0.2794, 0.975], ["O", 0.3197, 0.051, 0.0224], ["O", 0.9699, 0.8953, 0.8234], ["Ta", 0.0027, 0.0707, 0.5409], ["O", 0.1101, 0.9956, 0.9847], ["O", 0.3796, 0.7832, 0.8749], ["O", 0.3228, 0.0014, 0.3424], ["Ta", 0.5786, 0.4729, 0.4348], ["Ta", 0.8049, 0.374, 0.3007], ["Hf", 0.7963, 0.9276, 0.807], ["O", 0.1513, 0.7296, 0.3957], ["O", 0.1805, 0.7955, 0.0053], ["O", 0.6136, 0.8573, 0.4366], ["O", 0.8903, 0.5687, 0.6544], ["O", 0.7449, 0.455, 0.4383]]}, "run_times": ["r²SCAN and HSE06 on the channel in our DFT code, 2 runs (3 to 12 atoms): 8 to 30 s each on 16 vCPUs (AMD EPYC, Intel Xeon).", "melt, quench and vibrations of the glass with PET-MAD, 6 runs (100 atoms): 1,590 to 1,985 s each on 4 vCPUs (AMD EPYC).", "r²SCAN relaxation of the glass in our DFT code, 6 runs (100 atoms): 165 to 435 s each on 16 vCPUs (AMD EPYC, Intel Xeon).", "levels of the glass in our DFT code, once with HSE06 and twice with dielectric-dependent PBE0, 6 runs (100 atoms): 236 to 501 s each on 16 vCPUs (AMD EPYC).", "melt and quench of the film with PET-MAD, 16 runs (119 atoms): 1,357 to 2,271 s each on 4 vCPUs (AMD EPYC, Intel Xeon).", "relaxation of the sheet on the film with PET-MAD and D3, 16 runs (155 atoms): 177 to 1,495 s each on 4 vCPUs (AMD EPYC, Intel Xeon).", "r²SCAN+rVV10 relaxation of the stack in our DFT code, 16 runs (155 atoms): 76 to 214 s each on 16 vCPUs (AMD EPYC, Intel Xeon)."]}